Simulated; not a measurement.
{"formula": "BaCa2RhIn", "space_group": "P4/mmm", "property": "magnetic moments under pressure", "method": {"name": "r²SCAN, from cells of slightly less and more volume with the shape and atoms relaxed, at 0 K", "program": "dft", "known_error": "In our tests of r²SCAN on three strongly magnetic metals, the net moment's fall with pressure was within 12% of the measured one in two of them, but three times too small in YFe₂, and in 29 crystals whose d ln m/d ln V was 1 or more, another meta-GGA found no magnetic order in half, and typically differed by a factor of two in the rest."}, "notes": ["The remaining notes are on the crystal's structure and ground state.", "r²SCAN can give a metal moments that are too large, or that the real one lacks, and can choose the wrong order."], "caution": "The crystal's structure or ground state is in some doubt; see the notes after the results.", "values": {"log_moment_slope_with_log_volume": 0.69, "hydrostatic_bulk_modulus_GPa": 37.4}, "structure": {"cell": {"a": 5.468, "c": 5.375}, "sites": [["Ba", "1a", 0, 0, 0], ["Ca", "2e", 0, 0.5, 0.5], ["Rh", "1d", 0.5, 0.5, 0.5], ["In", "1c", 0.5, 0.5, 0]], "relaxed_in": "r²SCAN", "starting_structure": "a calculated one from the Alexandria database"}, "ground_state": {"method": "r²SCAN", "program": "dft", "energy_above_hull_meV_per_atom": 53, "magnetic_order": "ferromagnetic", "kind_of_order_is_decided_in_this_method": false}, "notes_on_the_results": {"notes": ["With 2% less and more volume (steps of 0.02 in ln V), and the shape and atoms relaxed, in the same magnetic order, the pressure changes by +0.78 and −0.72 GPa, which is a bulk modulus of 37.4 GPa. Each 1% of volume changes a by 0.37% and c by 0.27%.", "The integral of the spin density's size, which is 0.21 μB per atom, changes by −1.60% when squeezed and by +1.16% when stretched, so d ln m/d ln V is 0.69. The net moment changes by −0.006 and +0.001 μB per formula unit.", "The remaining notes are on the crystal's structure and ground state.", "The magnetic order is undecided, since a rougher run with opposed spins, which are slight within the atomic spheres, ended near or below parallel spins and wasn't followed up."]}, "run_times": {"this_property": ["r²SCAN relaxation in a fixed cell, 5 runs (5 atoms, 588 k-points, spin-polarised, 1 step): 12 to 22 s each on 16 vCPUs, summing to 78 s."]}}